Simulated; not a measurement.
{"formula": "Cs2NaMoF6", "space_group": "Fm-3m", "property": "electric field gradients and quadrupole couplings", "method": {"name": "r²SCAN+U (U = 2.7 eV on Mo)", "program": "dft", "known_error": "In our tests on 74 crystals, none a known magnet or with a U, 83 quadrupole couplings lay typically 10% from the measured ones, but small ones can be far off, and in four salts with nearly degenerate d orbitals Fe's Mössbauer splittings were mostly 1.6 to 3 times too large."}, "notes": ["The gradients are for atoms at rest. Vzz is the tensor's principal value of largest size.", "The gradients are those of the magnetic state, whose order, uneven filling of the orbitals or slight distortion can give a site a gradient or an asymmetry that the structure's symmetry forbids. Where it makes a site's atoms differ, the largest is given.", "The remaining notes are on the crystal's structure and ground state.", "The gap in r²SCAN+U may be too narrow, but a U on Mo or W can also open a gap in a crystal that is really a metal.", "r²SCAN+U can choose the wrong magnetic order, or give one to a crystal that really has none."], "caution": "The crystal's structure or ground state is in some doubt; see the notes after the results.", "values": {"sites": {"Cs": {"Vzz_1e21_V_per_m2": 0.0}, "Na": {"Vzz_1e21_V_per_m2": 0.0}, "Mo": {"Vzz_1e21_V_per_m2": 0.0}, "F": {"Vzz_1e21_V_per_m2": 7.71, "asymmetry": 0.0, "Vzz_axis": "along ⟨100⟩ (towards a neighbouring Mo)"}}}, "structure": {"cell": {"a": 8.847}, "sites": [["Cs", "8c", 0.25, 0.25, 0.25], ["Na", "4a", 0, 0, 0], ["Mo", "4b", 0.5, 0.5, 0.5], ["F", "24e", 0.2652, 0, 0]], "relaxed_in": "r²SCAN+U (U = 2.7 eV on Mo)", "starting_structure": "a calculated one from the Materials Project"}, "ground_state": {"method": "r²SCAN+U", "program": "dft", "energy_above_hull_meV_per_atom": 0, "magnetic_order": "ferromagnetic", "kind_of_order_is_decided_in_this_method": false}, "notes_on_the_results": {"notes": ["Among the atoms of F, Vzz lies along 3 different directions.", "By Löwdin's projections, F's p orbital along the axis of Vzz holds 1.82 electrons, and the two across it 1.91 each on average. These counts move charge from anions to cations, so they compare only between sites with like neighbours, and to about 0.03 electron. In our tests an imbalance of under 0.2 electron followed the gradient poorly.", "The remaining notes are on the crystal's structure and ground state.", "The magnetic order is undecided, since the lowest states are too close to rank with confidence."]}, "run_times": {"this_property": ["r²SCAN+U single point with electric field gradients (10 atoms, 6×6×6 k-mesh, spin-polarised): 12 s on 4 vCPUs (AMD EPYC).", "r²SCAN+U single point (10 atoms, 6×6×6 k-mesh, spin-polarised): 12 s on 4 vCPUs (AMD EPYC).", "Together these used 96 vCPU-seconds."]}}